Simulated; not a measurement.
{"formula": "Rh2Ir3Cu", "space_group": "C2/c", "property": "plasma frequency and Fermi velocity", "method": {"name": "r²SCAN", "program": "The DFT code and BoltzTraP2 26.3.1", "known_error": "In our tests on 28 metals, its plasma frequencies missed the measured ones by 13% in the median and were mostly too high, most of all in the magnets Fe and FeSn, at 1.7 and 2.6 times the measured."}, "notes": ["BoltzTraP2 interpolated the bands from 7166 irreducible k-points. The sums over the Fermi surface are at 300 K, without spin–orbit coupling. The plasma frequency is Drude's, unscreened. All electrons are taken to have one mean free path λ, which isn't calculated. Correlations that make electrons heavier are left out."], "structure": {"cell": {"a": 13.178, "b": 5.372, "c": 4.655, "beta": 90.14}, "sites": [["Rh", "8f", 0.1666, 0.1261, 0.0831], ["Ir", "4e", 0, 0.3917, 0.25], ["Ir", "8f", 0.1658, 0.375, 0.5777], ["Cu", "4e", 0, 0.8898, 0.25]], "relaxed_in": "r²SCAN", "starting_structure": "a calculated one from the Alexandria database"}, "values": {"plasma_frequency_eV": 3.97, "rms_fermi_velocity_1e5_m_per_s": 2.7, "resistivity_times_mean_free_path_1e-16_ohm_m2": 9.55, "lowest_plasma_frequency_eV": 3.28, "highest_plasma_frequency_eV": 4.56, "resistivity_times_mean_free_path_along_best_axis_1e-16_ohm_m2": 7.95, "resistivity_times_mean_free_path_along_worst_axis_1e-16_ohm_m2": 12.1}, "ground_state": {"method": "r²SCAN", "program": "dft", "energy_above_hull_meV_per_atom": 59, "magnetic_order": "none"}, "notes_on_the_results": {"notes": ["The plasma frequency is 4.56 eV along b, 3.97 at 4° from c and 3.28 at 4° from the normal to the bc plane, with a root mean square of 3.97. On their own k-mesh, these sums have 1.14 states per eV and atom at the Fermi level.", "The resistivity times λ is 7.95 × 10⁻¹⁶ Ω m² along b, 9.46 at 14° from c and 12.1 at 14° from the normal to the bc plane, with a harmonic mean of 9.55."]}, "run_times": {"this_property": ["r²SCAN single point with band energies, 20 runs (12 atoms, 270 k-points): from 16 s (bands at 128 k-points) to 60 s (bands at 796 k-points) on 16 vCPUs, summing to 13 min.", "BoltzTraP2, band interpolation and Boltzmann transport, 4 runs (12 atoms, 11 bands): from 4 s (128 irreducible k-points) to 33 s (2,563 irreducible k-points) on 4 vCPUs (AMD EPYC), summing to 47 s.", "BoltzTraP2, band interpolation and Boltzmann transport (12 atoms, 11 bands, 7,166 irreducible k-points): 1.9 min on 32 vCPUs (AMD EPYC).", "Together these used 4.4 vCPU-hours."]}}